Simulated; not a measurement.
{"formula": "Cu3Ti3NbO12", "space_group": "R-3", "property": "magnetic ground state among collinear orders", "method": {"name": "r²SCAN", "program": "dft", "known_error": "On oxides and halides that come out as metals without a U in our tests, it told rightly whether a magnet has a net moment or is an antiferromagnet in 25 of 44, and gave moments to 32 of 38 that have no magnetic order. Its competing phases and elements may have used any of our builds. Put on one zero, their energies agreed within 0.13 meV per atom in nine of ten, but about one magnetic run in fifty ended in another state."}, "notes": ["The moments are spins alone, and a site's is that within a sphere whose radius is about 0.4 of its atom's shortest bond.", "A label such as O1 counts that element's sites, in the structure's order.", "Without a U, r²SCAN can turn an insulating oxide or halide with moments into a metal.", "r²SCAN can give a metal moments that are too large, or that the real one lacks, and can choose the wrong order."], "caution": "Some of these results are doubtful; see the notes after them.", "values": {"magnetic_order": "antiferromagnetic", "kind_of_order_is_decided_in_this_method": false, "net_moment_μB_per_formula_unit": 0.0, "site_moments_μB": {"Cu": [0.63, -0.63, 0.56, -0.56, 0.0], "O1": [0.05, -0.05, 0.0], "O2": [0.06, -0.06, 0.0]}, "list_of_orders_from_another_structure_or_filling": [{"order": "parallel spins", "energy_meV_per_magnetic_atom": 0}, {"order": "spins opposed in 2/3 of the Cu–Cu pairs at 3.69 Å, 2/3 at 5.20 Å and 2/3 at 5.23 Å", "energy_meV_per_magnetic_atom": 4.1}, {"order": "spins opposed in 1/3 of the Cu–Cu pairs at 3.69 Å, 2/3 at 5.20 Å and 1/3 at 5.23 Å", "energy_meV_per_magnetic_atom": 4.9}, {"order": "spins opposed in 1/3 of the Cu–Cu pairs at 3.69 Å, 1/3 at 5.20 Å and 2/3 at 5.23 Å", "energy_meV_per_magnetic_atom": 10.1}, {"order": "spins opposed in all of the Cu–Cu pairs at 3.69 Å, none at 5.20 Å and none at 5.23 Å", "energy_meV_per_magnetic_atom": 16.9}]}, "structure": {"cell": {"a": 10.466, "c": 6.35}, "sites": [["Cu", "9d", 0.5, 0, 0.5], ["Ti", "9e", 0.5, 0, 0], ["Nb", "3a", 0, 0, 0], ["O", "18f", 0.0144, 0.1646, 0.1727], ["O", "18f", 0.0447, 0.2697, 0.5891]], "relaxed_in": "r²SCAN", "starting_structure": "a calculated one from the Materials Project"}, "ground_state": {"method": "r²SCAN", "program": "dft", "energy_above_hull_meV_per_atom": 53}, "notes_on_the_results": {"notes": ["By their coarse meshes of k-points, the list's energies can be several meV off.", "The runs in the list of orders had another structure, spin state or filling of the orbitals than the ground state, so their energies don't measure the coupling of its spins.", "The magnetic order is undecided, since the lowest states are too close to rank with confidence. One of them has a net moment of 1.9 μB per formula unit, and the values are for another. Spins are parallel out to 3.69 Å, and opposed in all of the Cu–Cu pairs at 5.20 Å and in none at 5.23 Å. The spins form alternating (101) layers, 5.2 Å apart.", "This is the lowest state found from 14 collinear starts. The list's distances and energies, per magnetic atom, are from rougher runs with fewer k-points, on the structure to which parallel spins first relaxed. The order that ends lowest has none at 3.69 Å, all at 5.20 Å and none at 5.23 Å opposed. With the two compared states relaxed and with the full k-points, this state lies 3.6 meV per magnetic atom below parallel spins. The list leaves out further states, from +15.6 up. The atoms that count as magnetic here are 2/3 of the Cu.", "Parallel spins gain 11.8 meV per magnetic atom when they are relaxed from this order's own structure. The comparison of the orders is with that state, on a finer k-mesh than the other final runs', on whose own mesh it lies 3.4 meV per magnetic atom above this one.", "In its magnetic order, a distortion strains the crystal by up to 1.1% and shifts atoms by up to 0.04 Å, which is averaged out in the structure that is given. Before that averaging, 1/3 of Cu has 8 O (4 at 1.85 and 4 at 2.77 Å) and 2/3 has 8 O (4 at 1.94 and 4 at 2.72 Å)."]}}